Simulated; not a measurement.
{"formula": "Ag2InGaO4", "space_group": "P-3m1", "property": "point defect", "of": {"defect": "F on O's site", "site": ["O", "2d", "1/3", "2/3", 0.4242]}, "method": {"name": "r²SCAN supercell at one k-point, searched from several starting structures in PBEsol, corrected for its size, and set against HSE06's band edges", "program": "VASP 6.6.1, with our DFT code for the band edges and the permittivity, and pydefect 0.10.1 for the correction", "known_error": "Twenty donors' levels were 0.15 eV from measured ones on average, but the seven deeper than 0.1 eV were 0.4 off and the worst 1.4; formation energies were 0.5 eV off for Schottky and Frenkel pairs, nearly all in halides, and a like calculation of neutral oxygen vacancies was 0.8 eV off."}, "notes": ["Charges from +1 to −1 were calculated, in a supercell of 96 atoms whose images lie 10.8 Å apart. There, at one mean-value k-point, away from Γ, VASP relaxed eleven defect structures with PBEsol, and then, with r²SCAN, the best at each charge that the defect held. A relaxation stops, often at its first step in the second functional, once it is predicted to gain under 4 meV more in the first or 8 meV in the second, and that gain is counted. One that runs out of steps may have up to 50 meV left. The size correction (after Kumagai and Oba) uses a static permittivity of 7.8 to 11.2 by axis. Of two sites it is on the one that is lowest at a charge of +1, by 0.05 eV in PBEsol. Its other charges were started only there, and on another site its levels may differ.", "Only the nearest neighbours are listed, so longer bonds may be left out.", "The remaining notes are on the crystal's structure and ground state.", "r²SCAN puts Cu's and Ag's filled d levels too high, so such a compound's gap is typically 0.8 to 1.5 eV too narrow, and can close."], "caution": "Some of these results are doubtful; see the notes after them.", "values": {"host_band_gap_eV": 1.75, "stable_charges": [1, 0], "transition_levels": [{"charges": "+1/0", "above_valence_band_eV": 1.7, "below_conduction_band_eV": 0.05, "kind": "shallow donor"}], "formation_energy_with_fermi_level_at_valence_band_top_eV": {"+1": -0.24, "0": 1.46}, "formation_energy_with_fermi_level_in_mid_gap_eV": 0.63, "growth_for_these_energies": {"chemical_potentials_from_elements_at_0_K_eV": {"F": -2.63, "O": -0.69}, "in_equilibrium_with": ["the phases into which the crystal would decompose, in its place", "elemental Ag", "solid AgInO₂ from the Materials Project", "solid In₂O₃ from the Materials Project", "solid InOF from the Materials Project"]}}, "structure": {"cell": {"a": 3.129, "c": 12.581}, "sites": [["Ag", "2d", "1/3", "2/3", 0.2575], ["In", "1a", 0, 0, 0], ["Ga", "1b", 0, 0, 0.5], ["O", "2d", "1/3", "2/3", 0.0915], ["O", "2d", "1/3", "2/3", 0.4242]], "relaxed_in": "r²SCAN", "starting_structure": "a calculated one from the Open Quantum Materials Database"}, "ground_state": {"method": "r²SCAN", "program": "our DFT code", "energy_above_hull_meV_per_atom": 49, "magnetic_order": "none"}, "notes_on_the_results": {"notes": ["Aligned by the mean electrostatic potential, HSE06's valence-band top lies 0.67 eV below r²SCAN's, and its conduction-band bottom 0.24 eV above r²SCAN's, whose gap is 0.84 eV with the supercell's settings. Unless it is said below, a deep level stays put while those edges move, so its depth changes by that edge's shift.", "The level (+1/0) is shallow: no deeper state of its electron was found by a search that began in PBEsol, and a hydrogen-like model with a calculated band mass of 0.33 free-electron masses binds it by roughly 0.046 eV.", "At a charge of +1, it has 1 Ag at 2.14 Å and 3 Ga at 2.23 Å, where O had 3 Ga at 2.04 Å and 1 Ag at 2.10 Å.", "By these energies the crystal can't form from O₂ at 1000 K and 1 bar (−1.10 eV for O), so, of the growths that its competing phases allow, the one that needs the least of that gas is taken, whether or not it is the best. These energies put the crystal 49 meV per atom above its competing phases of other formulas, so it is taken as level with them, which narrows the chemical potentials' range or fixes them.", "At a charge of −1 the extra electrons spread widely from each of the search's usual starting structures that settled in PBEsol, whose conduction band lies too low. So four distorted starting structures were relaxed again at a k-point where that band lies 0.97 eV higher. None gave a settled structure with those electrons localised in the gap. A DX centre isn't ruled out.", "With the Fermi level less than 0.24 eV above the valence-band top its energy is below zero, so it would form until it had pushed the Fermi level back."]}, "run_times": {"this_property": ["Our DFT code, r²SCAN single point (8 atoms, 144 k-points): 5 s on 4 vCPUs (Intel Xeon 6975P-C).", "Our DFT code, HSE06 single point with band energies (8 atoms, 225 k-points, bands at 2 k-points): 49 s on 16 vCPUs (AMD EPYC).", "Our DFT code, r²SCAN single point with band energies (8 atoms, 225 k-points, bands at 4 k-points): 5 s on 4 vCPUs (Intel Xeon).", "Our DFT code, r²SCAN DFPT Γ-point phonons, permittivity and Born charges with their ground state (8 atoms, 225 k-points, further k-points of its own for the field's response): 2.6 min on 4 vCPUs (Intel Xeon Platinum 8488C).", "pydefect, finite-size charge corrections, 10 runs: 2 to 3 s each on 4 vCPUs (AMD EPYC), summing to 27 s.", "Its runs, timed or not, include those on the perfect crystal, and any on an element, but not those behind its hull of competing phases."]}}